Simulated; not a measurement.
{"material": "Pm-3m YPt₃(111) on P6₃/mmc Zr₂InN(0001)", "family": "joints between two conductors", "design": {"substrate": "Zr2InN", "film": "YPt3", "fit": 1}, "method": "One abrupt interface between two stoichiometric slabs in vacuum, at 0 K, with the film strained to the substrate. Indices are on the axes of each space group's standard setting. Each crystal was relaxed beforehand in r²SCAN+rVV10 in VASP. The learned potential PET-MAD ranked its faces and endings, and with D3 chose the arrangement, and but for magnetic metals and some other magnets set the film's thinning and inner displacements and each slab's far face, which DFT holds as they are. r²SCAN+rVV10 in our DFT code (PAW, 480 eV, dipole correction) relaxed up to 6 Å on each side of the interface, and the same atoms of each slab alone, for up to three pairs of endings. The values are those of the pair with the highest work of separation less the cost of its two cuts, which is the potential's less what the bare slabs gain in DFT.", "check_against_measurements": {"summary": "The works were compared with published values for 30 pairs. The 6 pairs of solid elements, whose values rest on estimated surface energies, were 0.27 J/m² off (root mean square), but the 24 of a metal on a carbide, nitride or boride, mostly measured as liquid drops and then raised by 28% (the median by which the solid metals' calculated surface energies exceed their liquids' measured surface tensions), were 1.3 J/m² too high on average, and their differences hardly beat predicting none (1.15 against 1.26 J/m²). The work functions of 41 faces, nearly all of elements, were 0.31 eV off, and 0.11 eV too low on average. Works between other compounds, and the distance, are unchecked. About a fifth of the library was added after this comparison: most of its magnets, ordered alloys and semimetals, every crystal of over 24 atoms, and those with Pr, Nd or a noble gas.", "properties": {"work of separation": {"bar": "missed, with an error in a change of 1.18 J/m², against a bar of 0.45 and 1.44 for predicting no change", "least_change_taken_as_resolved": "1.45 J/m²"}, "contact potential": {"bar": "missed, with an error in a change of 0.41 eV, against a bar of 0.30 and 0.82 for predicting no change", "least_change_taken_as_resolved": "0.45 eV"}}}, "warnings": ["Nothing tests how far the two crystals would react in time, or whether this interface could be grown. Other faces, endings or oxygen contents can give very different values."], "substrate": {"formula": "Zr2InN", "space_group": "P6_3/mmc", "lattice_lengths_A": [3.285, 3.285, 14.876], "face": "(0001)", "cells_in_the_ending": 1, "outer_planes_before_relaxing": "Zr, N at 1.3 Å, Zr at 2.5 Å", "on_the_relaxed_bare_face": "each element's outermost atom lies at a depth of 0.0 Å for Zr, 1.2 Å for N and 4.9 Å for In", "bare_work_function_eV": 4.58}, "film": {"formula": "YPt3", "space_group": "Pm-3m", "lattice_lengths_A": [4.088, 4.088, 4.088], "face": "(111)", "cells_in_the_ending": 1, "outer_planes_before_relaxing": "YPt₃, YPt₃ at 2.4 Å", "on_the_relaxed_bare_face": "each element's outermost atom lies at a depth of 0.0 Å for Y and 0.3 Å for Pt", "note": "The lattice lengths are the unstrained crystal's, and the bare levels the strained film's.", "bare_work_function_eV": 4.35}, "fit": "1 cell of YPt₃(111) on 3 of Zr₂InN(0001), with [1-10] along [1-100], in 28.0 Å² and 44 atoms; the film is strained by −1.6% and −1.6% in the plane and +1.4% along its normal", "values": {"work_of_separation_J_per_m2": 4.57, "shortest_distance_across_A": 2.63, "contact_potential_eV": -0.23}, "standard_errors": {}, "definitions": {"work_of_separation_J_per_m2": "The energy to part the interface into two relaxed slabs, with the film still strained.", "shortest_distance_across_A": "The shortest distance between an atom of the substrate and one of the film.", "contact_potential_eV": "The film's work function less the substrate's, on the bare faces that join."}, "search": ["the learned potential PET-MAD, with D3's dispersion, relaxed 32 placings of 2 pairs of endings, and has a work of separation of 4.30 J/m² for this one", "Zr₂InN ends, before relaxing and in one cell of its face, in Zr, N at 1.3 Å, Zr at 2.5 Å", "YPt₃ ends, before relaxing and in one cell of its face, in YPt₃, YPt₃ at 2.4 Å"], "other_endings": ["in the same DFT with Zr₂InN ending in In, Zr at 2.5 Å, which ranks 1.59 J/m² behind: contact potential +0.30 eV and work of separation 3.00 J/m², with a bare work function of 4.04 eV for Zr₂InN and Pt–In nearest across (its joined cell's furthest atom, of Pt, moved 0.17 Å)"], "bonding": "shortest distance across 2.63 Å (Pt–Zr, the film's atom first); contacts within 1.17 times their covalent radii and 0.7 Å of both atoms' shortest: Pt–Zr 28.5 per nm² at 2.63–3.34 Å, Y–Zr 3.6 per nm² at 3.00 Å", "structure": {"cell_A": [[0.0, 5.69, 0.0], [-4.928, -2.845, 0.0], [0.0, 0.0, 38.4]], "symbols": "In Zr N Zr In Zr N Zr In Zr N Zr In Zr N Zr In Zr N Zr In Zr N Zr Y Pt Pt Pt Y Pt Pt Pt Y Pt Pt Pt Y Pt Pt Pt Y Pt Pt Pt", "substrate_atoms": 24, "positions_from_the_learned_potential_A": [[-3.29, 1.89, 6.8], [-1.65, 0.95, 9.3], [-3.29, -0.0, 10.52], [-3.29, 1.9, 11.79], [-1.64, 0.95, 14.26], [-3.27, 1.91, 16.72], [-3.29, 0.01, 17.97], [-1.62, 0.94, 19.22], [-0.0, 1.89, 6.8], [-3.29, -1.9, 9.3], [-0.0, 5.69, 10.52], [-0.0, 1.9, 11.79], [-3.29, -1.9, 14.26], [-4.9, -0.98, 16.72], [-4.91, 2.85, 17.97], [-3.23, 3.8, 19.3], [-1.65, 4.73, 6.8], [-0.0, 3.79, 9.3], [-1.64, 2.84, 10.52], [-1.64, 4.74, 11.79], [-0.0, 3.79, 14.26], [-1.66, -0.94, 16.71], [-1.64, 2.83, 17.92], [-0.07, 3.8, 19.08], [-2.67, 3.81, 31.6], [-0.2, 5.22, 31.31], [-0.2, 2.4, 31.3], [-2.68, 0.96, 31.31], [-4.31, 0.96, 28.96], [-1.86, 2.4, 28.98], [-1.86, -0.48, 28.98], [-4.29, -1.88, 28.98], [-1.02, 0.96, 26.6], [-3.49, -0.46, 26.6], [-3.49, 2.38, 26.6], [-1.02, 3.81, 26.6], [-2.7, 3.8, 24.1], [-0.23, 5.23, 24.23], [-0.23, 2.38, 24.23], [-2.66, 0.96, 24.24], [-4.25, 0.97, 22.03], [-1.86, 2.43, 21.5], [-1.85, -0.51, 21.5], [-4.51, -1.87, 21.62]], "relaxed_positions_A": [[-3.29, 1.89, 6.8], [-1.65, 0.95, 9.3], [-3.29, -0.0, 10.52], [-3.29, 1.9, 11.79], [-1.64, 0.95, 14.26], [-3.27, 1.9, 16.74], [-3.28, -0.01, 17.98], [-1.61, 0.93, 19.25], [-0.0, 1.89, 6.8], [-3.29, -1.9, 9.3], [-0.0, 5.69, 10.52], [0.0, 1.9, 11.79], [-3.29, -1.9, 14.26], [-4.91, -0.98, 16.73], [-4.91, 2.85, 17.97], [-3.23, 3.79, 19.3], [-1.65, 4.73, 6.8], [-0.0, 3.79, 9.3], [-1.64, 2.84, 10.52], [-1.64, 4.74, 11.79], [0.0, 3.79, 14.26], [-1.65, -0.94, 16.72], [-1.65, 2.82, 17.93], [-0.07, 3.78, 19.11], [-2.71, 3.84, 31.57], [-0.23, 5.25, 31.28], [-0.23, 2.43, 31.28], [-2.71, 0.99, 31.28], [-4.34, 0.99, 28.94], [-1.89, 2.43, 28.95], [-1.89, -0.45, 28.95], [-4.33, -1.85, 28.95], [-1.06, 0.99, 26.57], [-3.52, -0.43, 26.57], [-3.52, 2.41, 26.57], [-1.06, 3.84, 26.57], [-2.72, 3.83, 24.1], [-0.26, 5.28, 24.21], [-0.26, 2.4, 24.22], [-2.67, 0.98, 24.19], [-4.32, 0.99, 22.03], [-1.9, 2.44, 21.52], [-1.89, -0.48, 21.52], [-4.51, -1.84, 21.6]], "largest_force_eV_per_A": 0.022}, "run_times": ["structure search with the learned potential PET-MAD and D3 (44 atoms): 70 s on 16 vCPUs (Intel Xeon).", "r²SCAN+rVV10 relaxation of a slab in our DFT code, 5 runs (20 to 44 atoms): 29 to 249 s each on 16 vCPUs (AMD EPYC, Intel Xeon).", "r²SCAN+rVV10 single point of a slab in our DFT code, 5 runs (20 to 44 atoms): 25 to 107 s each on 16 vCPUs (AMD EPYC)."]}